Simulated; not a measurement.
{"formula": "AgSb2Se4", "space_group": "C2/m", "property": "Mössbauer parameters", "of": {"nucleus": "121Sb"}, "method": {"name": "r²SCAN+rVV10", "program": "dft", "known_error": "In our tests its isomer shifts missed 16 measured ones by 0.5 mm/s on average, and its quadrupole couplings missed 83 measured ones of various elements, three of them Sb's, by 10% in the median."}, "notes": ["The parameters are for atoms at rest. Velocities are for the γ ray of 37.13 keV. The coupling is eQVzz, for the ground level's tabulated quadrupole moment Q of −543 mb (Stone, IAEA, INDC(NDS)-0833, 2021).", "The isomer shift is against InSb, from the density at the nucleus by a straight line that is fitted to the measured shifts of 16 sites. In our tests that line put InSb itself at +0.47 mm/s, and not at zero. How well it ranks similar crystals hasn't been tested.", "Spin–orbit coupling is left out, which can move the gradients at and beside Sb. In our tests it moved some heavy elements' by next to nothing, and Bi's in Bi₂Se₃ by over half."], "structure": {"cell": {"a": 14.802, "b": 3.938, "c": 6.773, "beta": 114.29}, "sites": [["Ag", "2a", 0, 0, 0], ["Sb", "4i", 0.2596, 0, 0.2636], ["Se", "4i", 0.1234, 0, 0.4663], ["Se", "4i", 0.3781, 0, 0.028]], "relaxed_in": "r²SCAN+rVV10", "starting_structure": "a calculated one from the Alexandria database"}, "values": {"sites": {"Sb": {"isomer_shift_mm_per_s": -6.09, "quadrupole_coupling_mm_per_s": -1.56, "Vzz_1e21_V_per_m2": 3.55, "asymmetry": 0.15, "Vzz_axis": "at 59° to its shortest bond (to Se)"}}}, "ground_state": {"method": "r²SCAN+rVV10", "program": "dft", "energy_above_hull_meV_per_atom": 35, "magnetic_order": "none"}, "notes_on_the_results": {"notes": ["By Löwdin's projections, Sb's valence shell holds 1.87 s and 2.50 p electrons, of which the p orbital along the axis of Vzz holds 0.81 electrons, and the two across it 0.84 each on average. These counts move charge from anions to cations, so they compare only between sites with like neighbours, and to about 0.03 electron. In our tests an imbalance of under 0.2 electron followed the gradient poorly. In a few test crystals an s electron was worth about −19 mm/s of shift, and a p electron +1."]}, "run_times": {"this_property": ["r²SCAN+rVV10 single point with electric field gradients, 2 runs (7 atoms): 17 s (1,024 k-points) and 26 s (2,160 k-points) on 16 vCPUs (AMD EPYC).", "r²SCAN+rVV10 single point (7 atoms, 512 k-points): 14 s on 16 vCPUs (AMD EPYC).", "Together these used 15 vCPU-minutes."]}}